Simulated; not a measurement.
{"formula": "LiGaUCl6", "space_group": "P-31c", "property": "effective masses", "method": {"name": "r²SCAN+U without spin–orbit coupling or phonons, as the bare bands' conductivity masses, averaged over each edge's carriers at 300 K", "program": "The DFT code and BoltzTraP2 26.3.1", "known_error": "We have no test on magnets or on bands as narrow as its electrons', whose masses depend strongly on the functional and the U, and whose real carriers often hop as small polarons."}, "notes": ["A carrier's mass is the harmonic mean over directions.", "The distance to the next band is the least at one k-point, among the states within 0.1 eV of the edge.", "A density-of-states mass is that of one band with both spins which would hold as many carriers.", "The moments are held in their order, which a real crystal may have lost at 300 K. Another order, even of nearly the same energy, can halve or double a heavy mass.", "These masses can depend strongly on the U, and with the same U two codes differed by a quarter in one of our tests. Real carriers in such a crystal may hop as small polarons, which are left out.", "In reality an actinide's 5f bands are much changed by spin–orbit coupling and by correlation, which are left out, so the figures for any edge that is made of them are only a rough guide.", "Coordinates of k are in the reciprocal axes of the conventional cell.", "The remaining notes are on the crystal's structure and ground state.", "The ground state's moments on uranium are the spins alone, without the orbital moments that spin–orbit coupling brings. The real moments on uranium, and their order, may be quite different, or they may vanish.", "In our tests on UO₂, CeO₂ and CeF₃, the gap in r²SCAN+U was about 1 to 3 eV too narrow (against the measured gaps in Chen and Kaltsoyannis, J. Phys. Chem. C 126, 11426, 2022; Lukens et al., Chemical Science, 2023; and Itoh et al., Journal of Luminescence, 2009).", "With spin–orbit coupling a gap in r²SCAN+U is usually too narrow, so it needn't be nearer the real one than the gap without.", "r²SCAN+U can choose the wrong magnetic order, or give one to a crystal that really has none."], "caution": "Some of these results are doubtful; see the notes after them.", "values": {"electron_mass_mₑ": 25, "electron_masses_by_direction_mₑ": {"in the ab plane": 22, "along c": 37}, "electron_density_of_states_mass_mₑ": 17, "effective_density_of_conduction_states_at_300_K_per_cm3": 1.8e+21, "conduction_bottom_at": "near k = (0.5, −0.22, 0.08)", "distance_to_the_next_conduction_band_of_its_spin_eV": 0.0, "distance_to_the_conduction_bottom_of_the_other_spin_eV": 0.93, "hole_mass_mₑ": 1.9, "hole_masses_by_direction_mₑ": {"in the ab plane": 1.4, "along c": 4.6}, "hole_density_of_states_mass_mₑ": 1.1, "effective_density_of_valence_states_at_300_K_per_cm3": 3e+19, "valence_top_at": "Γ", "distance_to_the_next_valence_band_of_its_spin_eV": 0.0, "distance_to_the_valence_top_of_the_other_spin_eV": 0.4}, "structure": {"cell": {"a": 6.716, "c": 13.089}, "sites": [["Li", "2c", "1/3", "2/3", 0.25], ["Ga", "2b", 0, 0, 0], ["U", "2d", "2/3", "1/3", 0.25], ["Cl", "12i", 0.0045, 0.3646, 0.1354]], "relaxed_in": "r²SCAN+U (U = 1 eV on uranium)", "starting_structure": "a calculated one from the Alexandria database"}, "ground_state": {"method": "r²SCAN+U", "program": "dft", "energy_above_hull_meV_per_atom": 115, "magnetic_order": "ferromagnetic", "kind_of_order_is_decided_in_this_method": false}, "notes_on_the_results": {"notes": ["HSE06 puts the conduction bottom at M, so the electrons' masses may differ from these.", "The gap of these bands, 1.58 eV, is well under HSE06's, 2.85, so their edges may be other states than the real ones, or have other shapes.", "The remaining notes are on the crystal's structure and ground state.", "The magnetic order is undecided, since the lowest states are too close to rank with confidence.", "The gap depends on the order: in r²SCAN+U and on the same k-points, another state, with opposed spins and no net moment, has a gap that is 0.12 eV wider."]}, "run_times": {"this_property": ["r²SCAN+U single point with band energies, 6 runs (18 atoms, 75 k-points, spin-polarised): from 16 s (bands at 1 k-point) to 7.3 min (bands at 320 k-points) on 16 vCPUs, summing to 16 min.", "BoltzTraP2, band interpolation and Boltzmann transport (18 atoms, 9 bands, 40 irreducible k-points): 4 s on 4 vCPUs (AMD EPYC).", "Together these used 4.4 vCPU-hours."]}}